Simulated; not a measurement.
{"formula": "K2SrSnSe4", "space_group": "I-42m", "property": "band gap", "method": {"name": "HSE06, without phonons or spin–orbit coupling, but for the values that name the coupling", "program": "dft", "known_error": "In our tests on 150 semiconductors to which it gave 1 to 4 eV, HSE06 missed the measured gap by 0.3 eV on average, and was up to about 1 eV too narrow in ionic ones."}, "notes": ["The change that spin–orbit coupling makes to the gap is from HSE06 made self-consistent with it.", "Coordinates of k are in the reciprocal axes of the conventional cell."], "values": {"band_gap_eV": 2.76, "gap_type": "indirect", "valence_top_at": "zone-boundary point k = (1, 0, 0)", "conduction_bottom_at": "Γ", "least_direct_gap_eV": 2.87, "least_direct_gap_at": "Γ", "band_gap_with_spin_orbit_eV": 2.72, "gap_type_with_spin_orbit": "direct, or nearly so", "least_direct_gap_with_spin_orbit_eV": 2.72}, "structure": {"cell": {"a": 7.902, "c": 7.534}, "sites": [["K", "4c", 0, 0.5, 0], ["Sr", "2a", 0, 0, 0], ["Sn", "2b", 0, 0, 0.5], ["Se", "8i", 0.1845, 0.1845, 0.2992]], "relaxed_in": "r²SCAN+rVV10", "starting_structure": "a calculated one, made by putting other elements into a structure from the Materials Project or the Crystallography Open Database and relaxing it with the learned potential PET-OMat"}, "ground_state": {"method": "r²SCAN+rVV10", "program": "dft", "energy_above_hull_meV_per_atom": 19, "band_gap_eV": 2.23, "band_gap_with_spin_orbit_eV": 2.21, "magnetic_order": "none"}, "run_times": {"this_property": ["HSE06 single point with band energies, 2 runs (8 atoms): 13 s (3×3×3 k-mesh, bands at 1 k-point) and 28 s (45 k-points, bands at 6 k-points) on 16 vCPUs (Intel Xeon).", "HSE06+SOC single point with band energies (8 atoms, 3×3×3 k-mesh, bands at 1 k-point): 89 s on 16 vCPUs (Intel Xeon).", "Together these used 35 vCPU-minutes."]}}